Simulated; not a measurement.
{"formula": "Ti2Fe2Zn", "space_group": "Immm", "property": "plasma frequency and Fermi velocity", "method": {"name": "r²SCAN", "program": "The DFT code and BoltzTraP2 26.3.1", "known_error": "In our tests on 28 metals, its plasma frequencies missed the measured ones by 13% in the median and were mostly too high, most of all in the magnets Fe and FeSn, at 1.7 and 2.6 times the measured."}, "notes": ["BoltzTraP2 interpolated the bands from 1269 irreducible k-points. The sums over the Fermi surface are at 300 K, without spin–orbit coupling. The plasma frequency is Drude's, unscreened. All electrons are taken to have one mean free path λ, which isn't calculated. Correlations that make electrons heavier are left out.", "These are the figures of the magnetic order that is given, and can change much with that order.", "The remaining notes are on the crystal's structure and ground state.", "r²SCAN puts the magnetic metals Cr, Fe and Co too low in energy beside many of their compounds, so one that has been made can seem unstable, most of all where that element is among its competing phases.", "r²SCAN can give a metal moments that are too large, or that the real one lacks, and can choose the wrong order."], "values": {"plasma_frequency_eV": 3.8, "rms_fermi_velocity_1e5_m_per_s": 3.13, "resistivity_times_mean_free_path_1e-16_ohm_m2": 11.8, "lowest_plasma_frequency_eV": 3.22, "highest_plasma_frequency_eV": 4.33, "resistivity_times_mean_free_path_along_best_axis_1e-16_ohm_m2": 10.7, "resistivity_times_mean_free_path_along_worst_axis_1e-16_ohm_m2": 14.5, "spin_polarisation_of_current_percent": 25}, "structure": {"cell": {"a": 4.031, "b": 5.023, "c": 7.055}, "sites": [["Ti", "4i", 0, 0, 0.2972], ["Fe", "4g", 0, 0.2817, 0], ["Zn", "2b", 0, 0.5, 0.5]], "relaxed_in": "r²SCAN", "starting_structure": "a guess, made by putting other elements into a structure that a learned potential had relaxed, and scaling its cell"}, "ground_state": {"method": "r²SCAN", "program": "dft", "energy_above_hull_meV_per_atom": 243, "magnetic_order": "ferrimagnetic"}, "notes_on_the_results": {"notes": ["The plasma frequency is 4.33 eV along a, 3.75 along c and 3.22 along b, with a root mean square of 3.80.", "The resistivity times λ is 10.7 × 10⁻¹⁶ Ω m² along a, 11.0 along c and 14.5 along b, with a harmonic mean of 11.8.", "The mean plasma frequency is 3.00 eV for the majority spin and 2.32 eV for the minority spin, which add in squares. In these sums the two spins have 0.30 and 0.50 states per eV and atom, with root-mean-square velocities of 4.05 and 2.42 × 10⁵ m/s. With one relaxation time, the current's spin polarisation is 25%, in favour of the majority spin."]}, "run_times": {"this_property": ["r²SCAN single point with band energies, 6 runs (5 atoms, 1,296 k-points, spin-polarised): from 10 s (bands at 188 k-points) to 16 s (bands at 320 k-points) on 16 vCPUs (AMD EPYC), summing to 74 s.", "BoltzTraP2, band interpolation and Boltzmann transport, 3 runs (5 atoms): from 6 s (8 bands, 188 irreducible k-points) to 10 s (9 bands, 1,269 irreducible k-points) on 4 vCPUs (AMD EPYC), summing to 23 s.", "Together these used 21 vCPU-minutes."]}}